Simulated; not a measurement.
{"formula": "KTlSnTe2", "space_group": "C2/m", "property": "electric field gradients and quadrupole couplings", "method": {"name": "r²SCAN+rVV10", "program": "dft", "known_error": "In our tests on 74 crystals, 83 quadrupole couplings of various elements lay typically 10% from the measured ones, and within 25% four times in five, though small ones can be far off."}, "notes": ["The gradients are for atoms at rest. Vzz is the tensor's principal value of largest size. A coupling is the size of eQVzz/h, for the isotope's tabulated quadrupole moment Q (Stone, IAEA, INDC(NDS)-0833, 2021). A site's number counts its element's sites in the structure's order.", "Spin–orbit coupling is left out, which can move the gradients at and beside Tl, Sn and Te. In our tests it moved some heavy elements' by next to nothing, and Bi's in Bi₂Se₃ by over half.", "We haven't compared a gradient at Tl with measurement, so the known error doesn't cover it."], "caution": "Some of these results are doubtful; see the notes after them.", "values": {"sites": {"K": {"Vzz_1e21_V_per_m2": 0.83, "asymmetry": 0.9, "Vzz_axis": "along b", "isotope": "39K", "quadrupole_coupling_size_MHz": 1.21, "highest_NQR_line_MHz": 0.681}, "Tl": {"Vzz_1e21_V_per_m2": -18.3, "asymmetry": 0.32}, "Sn": {"Vzz_1e21_V_per_m2": -10.9, "asymmetry": 0.46}, "Te1": {"Vzz_1e21_V_per_m2": 20.2, "asymmetry": 0.27}, "Te2": {"Vzz_1e21_V_per_m2": -20.3, "asymmetry": 0.92}}}, "structure": {"cell": {"a": 16.708, "b": 5.36, "c": 9.326, "beta": 116.15}, "sites": [["K", "4i", 0.1173, 0, 0.2998], ["Tl", "4i", 0.2622, 0, 0.8009], ["Sn", "4i", 0.4482, 0, 0.2494], ["Te", "4i", 0.1205, 0, 0.928], ["Te", "4i", 0.3545, 0, 0.442]], "relaxed_in": "r²SCAN+rVV10", "starting_structure": "a calculated one from the Alexandria database"}, "ground_state": {"method": "r²SCAN+rVV10", "program": "dft", "energy_above_hull_meV_per_atom": 92, "magnetic_order": "none"}, "notes_on_the_results": {"notes": ["Where the asymmetry is near 1, Vzz's sign and axis say little.", "The remaining notes are on the crystal's structure and ground state.", "In r²SCAN+rVV10, a gap as narrow as this crystal's is often half the real one, or less."]}, "run_times": {"this_property": ["r²SCAN+rVV10 single point with electric field gradients (10 atoms, 108 k-points): 17 s on 16 vCPUs (Intel Xeon)."]}}